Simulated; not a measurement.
{"formula": "CaCo2GeP", "space_group": "I4mm", "property": "Bader charges", "method": {"name": "r²SCAN, with Bader's analysis of the density", "program": "our DFT code", "known_error": "In our tests on over 100 crystals, our DFT code's and VASP's mean charges of an element differed by 0.01 e in the median, and by about 0.3 e at most, in perchlorates, where our DFT code's match a calculation with all the electrons."}, "notes": ["A Bader charge is not an oxidation state: in a salt it's usually smaller, and in an alloy it also counts how the atoms share the space.", "Our own script averages the atoms' charges, and gives any maximum of the density on a bond between two like atoms of a non-metal or metalloid to those atoms.", "Electrons between the atoms, as in an electride, count as an atom's unless the density has a maximum there.", "The remaining notes are on the crystal's structure and ground state.", "r²SCAN can give a metal moments that are too large, or that the real one lacks, and can choose the wrong order."], "caution": "The crystal's structure or ground state is in some doubt; see the notes after the results.", "values": {"mean_charges_e": {"Ca": 1.39, "Co": -0.09, "Ge": -0.37, "P": -0.84}, "mean_basin_volumes_Å3": {"Ca": 12.5, "Co": 12.8, "Ge": 18.6, "P": 18.3}}, "structure": {"cell": {"a": 3.881, "c": 9.962}, "sites": [["Ca", "2a", 0, 0, 0], ["Co", "4b", 0, 0.5, 0.2387], ["Ge", "2a", 0, 0, 0.3671], ["P", "2a", 0, 0, 0.6337]], "relaxed_in": "r²SCAN", "starting_structure": "a calculated one from the Open Quantum Materials Database"}, "ground_state": {"method": "r²SCAN", "program": "our DFT code", "energy_above_hull_meV_per_atom": 0, "magnetic_order": "antiferromagnetic", "kind_of_order_is_decided_in_this_method": false}, "notes_on_the_results": {"notes": ["The remaining notes are on the crystal's structure and ground state.", "The magnetic order is undecided, since the lowest states are too close to rank with confidence.", "In its magnetic order, a distortion strains the crystal by up to 1.2%, which is averaged out in the structure that is given."]}, "run_times": {"this_property": ["Our DFT code, r²SCAN single point with Bader charges (10 atoms, 600 k-points, spin-polarised): 60 s on 16 vCPUs (AMD EPYC)."]}}